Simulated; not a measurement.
{"material": "amorphous SiO₂/largely crystalline HfO₂ with an oxide layer of 50% La and 50% Sm", "family": "dipole layers between amorphous silica and largely crystalline hafnia", "design": {"dopant": "La", "codopant": "Sm", "share": 50}, "added_cations_1e14_per_cm2": {"La": 3.63, "Sm": 3.63}, "method": "Learned potentials made this structure. NEP89 quenched the two films, and PET-MAD relaxed them, and then, with every mass set to 25 u, melted the middle of the stack at 5000 K, held it at 3200 K for 4.5 ps, cooled it to 1400 K in 9 ps and then to 100 K, and relaxed it. r²SCAN in our DFT code at 500 eV (PAW, Γ point, dipole correction) then relaxed it for up to 12 steps, towards 0.12 eV/Å. Atoms tagged 0 stayed where the potentials put them, and those tagged 2 moved as one body. The undoped stacks' and crystalline oxides' values were calculated beforehand in our DFT code, with the same PAW files. A threshold shift is the vacuum step of a blank, which is the same stack with a layer of HfO₂, less this stack's. The learned potential is poor for open 4f shells, so it melted Y in place of Sm, and only the DFT relaxation tells the two apart. There Sm is trivalent, with its 4f electrons held in the core, so their levels are left out of the gap.", "check_against_measurements": "This method missed its check: for six elements, differences between mean shifts were 0.32 V off, where 0.25 was allowed and predicting no change gives 0.44. That supports a large change's direction, and not its size. The other quantities are unchecked. No measured shift was compared for Sm.", "limits": "There is no silicon channel, gate metal or fixed charge, and the layer was put at the interface by hand. The potentials have no explicit long-range electrostatics. PET-MAD's energies favour large dipoles more than r²SCAN's do, so it probably exaggerates differences between layers. The slab's free faces can set its gap. The melt's height is fixed by an assumed volume for each oxide, which the added thickness mostly repeats.", "note": "This is one small glass. Its step scatters from glass to glass by 0.6 to 1.2 V, depending on the layer, so only the mean of many is a prediction. A state's shares are as our DFT code divides it among the atoms, and another division would give other shares.", "caution": "Some of these results are doubtful; see the notes after them.", "zero_of_the_shifts": "The blank only adds HfO₂ to HfO₂, which should shift nothing, yet its vacuum step lies 0.26 ± 0.05 V from that of the stack with no layer, for an unknown cause. So the zero of these shifts is unsure by about that much, and those from the blank were mostly more negative than the measured ones.", "threshold_shift_of_all_cells_V": {"mean": -0.546, "standard_error": 0.072, "cells": 128, "mean_from_the_stack_with_no_layer": -0.282}, "r2SCAN": {"vacuum_step_hafnia_less_silica_eV": -1.498, "slab_gap_eV": 3.989, "highest_filled_state_shares": {"O": 0.94, "Si": 0.0, "Hf": 0.04, "Sm": 0.01, "La": 0.01}, "lowest_empty_state_shares": {"O": 0.4, "Si": 0.0, "Hf": 0.59, "Sm": 0.0, "La": 0.0}, "threshold_shift_V": -0.022, "largest_force_left_eV_per_angstrom": 0.081, "dopants": {"La": {"effective_coordination_number": 5.65, "oxygen_bond_angstrom": 2.442, "share_of_its_oxygens_on_Si": 0.23, "share_of_its_oxygens_on_Hf": 0.68}, "Sm": {"effective_coordination_number": 4.97, "oxygen_bond_angstrom": 2.289, "share_of_its_oxygens_on_Si": 0.29, "share_of_its_oxygens_on_Hf": 0.59}}, "Si_O_Si_bridges": 46, "oxygens_on_one_Si": 5, "O_O_bonds": 0}, "structure_from_the_learned_potentials": {"cell_angstrom": [10.5, 10.5, 29.0], "elements": "O Si O Si O O O Si O O Si Si O O Si Si O Si O Si O O O O O O Si O O Si Si O Si O O O O O O O O O Si O Si Si Si Si O O O O O O O O Si Si O O O O Si Si O O Si O O O O Si O O Hf O Hf O O O O O O O Hf Hf O Hf O O O O O O O O O O O Hf O Hf O O O Hf Hf O Hf O Hf O O O O Hf O O O O O Hf Hf Hf O Hf O Hf O O O O O Hf Hf O Hf Hf Hf O Hf O Hf O Sm O Sm O O O O O O La O Sm O La O O Sm O La La", "tags": "10011010111001110001011000111001110010000001100101111000100010110011111012112111111111122212211122222221211122212221212122211111222121122221112211111111111111111111", "positions_angstrom": [[5.866, 1.564, 12.378], [8.084, 5.656, 6.43], [2.458, 1.23, 7.626], [0.095, 1.305, 11.945], [3.87, 5.632, 9.587], [4.621, 7.228, 5.335], [2.54, 3.192, 9.655], [8.967, 0.831, 7.014], [4.059, 6.59, 11.958], [5.616, 7.997, 10.174], [3.398, 4.332, 10.461], [7.81, 8.662, 6.631], [7.625, 8.585, 8.264], [8.315, 7.173, 15.421], [2.441, 6.526, 11.886], [6.546, 9.13, 9.401], [8.011, 5.58, 8.058], [2.859, 3.557, 5.597], [8.404, 7.239, 6.103], [8.046, 6.774, 11.943], [5.014, 1.647, 7.072], [8.181, 6.735, 10.345], [1.328, 1.366, 12.944], [6.356, 9.006, 5.999], [0.539, 3.223, 7.794], [4.599, 8.04, 7.798], [5.955, 2.623, 11.162], [9.359, 4.472, 10.067], [6.505, 6.92, 12.433], [5.016, 5.669, 5.749], [3.93, 6.607, 8.224], [7.275, 9.876, 10.624], [1.241, 7.399, 9.06], [2.327, 4.865, 11.659], [9.648, 1.973, 6.065], [4.716, 5.544, 7.327], [0.59, 0.86, 10.451], [10.43, 6.488, 8.782], [6.643, 5.344, 5.665], [5.637, 10.237, 8.588], [2.336, 6.854, 7.982], [2.965, 3.714, 7.208], [6.07, 1.26, 8.219], [7.33, 3.473, 11.449], [5.203, 7.723, 11.738], [10.417, 3.417, 6.276], [4.815, 8.59, 6.269], [8.417, 9.665, 11.84], [9.85, 0.458, 8.308], [9.58, 9.294, 10.573], [7.185, 9.848, 13.06], [0.884, 7.68, 16.048], [1.765, 7.205, 10.583], [3.967, 4.629, 5.002], [7.546, 1.38, 7.572], [0.984, 8.976, 8.874], [6.199, 0.517, 13.63], [3.644, 0.997, 6.484], [3.87, 9.921, 6.054], [9.304, 4.615, 6.045], [4.656, 3.619, 11.203], [1.226, 3.705, 5.293], [9.027, 5.851, 9.271], [8.85, 3.982, 11.516], [8.76, 9.914, 6.226], [3.258, 1.998, 5.237], [10.483, 10.115, 9.542], [4.563, 8.959, 12.492], [6.013, 2.101, 9.617], [4.556, 8.246, 15.684], [8.811, 5.389, 12.497], [2.073, 2.758, 8.16], [2.352, 10.127, 16.291], [3.344, 9.256, 22.176], [6.79, 6.144, 19.844], [2.792, 4.399, 17.892], [1.592, 8.142, 22.462], [8.474, 0.283, 19.821], [1.851, 2.575, 20.297], [0.268, 5.168, 15.181], [8.708, 2.774, 20.335], [7.078, 9.537, 17.701], [4.777, 2.796, 20.353], [2.97, 4.935, 15.39], [3.373, 0.906, 19.713], [3.416, 7.387, 19.789], [5.35, 8.085, 20.294], [10.343, 0.229, 23.565], [8.591, 4.327, 23.991], [5.09, 4.326, 23.998], [1.62, 8.08, 20.416], [8.594, 1.521, 23.94], [1.594, 9.581, 23.988], [4.613, 5.679, 19.749], [7.069, 6.681, 17.93], [1.882, 5.55, 20.199], [10.342, 9.257, 22.175], [8.591, 9.579, 23.991], [5.092, 6.769, 23.941], [3.344, 5.476, 23.567], [10.339, 1.479, 21.98], [3.344, 0.226, 23.567], [1.589, 6.77, 23.934], [8.809, 5.56, 19.868], [1.588, 1.522, 23.937], [10.171, 1.336, 19.836], [0.107, 6.48, 19.847], [2.548, 2.292, 15.615], [6.842, 0.227, 23.567], [3.345, 4.007, 22.176], [8.591, 2.891, 22.465], [10.335, 2.048, 15.476], [6.838, 4.008, 22.177], [3.344, 1.48, 21.985], [5.093, 9.578, 23.994], [1.135, 1.294, 16.75], [6.837, 6.73, 21.985], [3.419, 9.452, 18.857], [6.84, 9.258, 22.175], [2.604, 7.178, 17.937], [10.342, 6.729, 21.98], [8.591, 8.142, 22.464], [6.841, 5.476, 23.569], [1.584, 5.828, 16.652], [7.311, 2.051, 17.839], [6.763, 2.239, 19.719], [8.169, 8.011, 20.291], [1.518, 8.968, 17.792], [1.595, 4.328, 23.99], [3.344, 6.73, 21.983], [5.096, 1.52, 23.943], [5.487, 0.458, 19.658], [8.594, 6.768, 23.935], [3.89, 3.539, 16.498], [6.94, 9.487, 19.735], [10.343, 4.005, 22.176], [5.092, 8.14, 22.466], [1.594, 2.891, 22.463], [10.343, 5.476, 23.564], [10.392, 8.045, 18.627], [3.213, 4.166, 19.824], [10.23, 2.265, 18.076], [5.091, 2.89, 22.467], [6.841, 1.482, 21.983], [8.749, 8.142, 17.287], [9.335, 0.411, 12.444], [10.19, 7.028, 14.289], [6.738, 4.204, 19.262], [1.784, 7.194, 13.202], [3.673, 1.803, 17.977], [9.952, 2.913, 12.061], [10.191, 10.125, 16.883], [1.334, 0.347, 18.933], [6.033, 6.489, 15.665], [8.855, 8.058, 12.534], [3.257, 9.096, 14.179], [4.758, 0.196, 14.404], [1.342, 3.421, 13.977], [5.655, 4.336, 16.205], [6.981, 1.118, 14.942], [8.542, 1.041, 16.349], [0.171, 5.426, 18.024], [4.933, 10.339, 16.791], [8.699, 4.198, 17.946]]}, "structure_after_r2SCAN": {"cell_angstrom": [10.5, 10.5, 29.0], "elements": "O Si O Si O O O Si O O Si Si O O Si Si O Si O Si O O O O O O Si O O Si Si O Si O O O O O O O O O Si O Si Si Si Si O O O O O O O O Si Si O O O O Si Si O O Si O O O O Si O O Hf O Hf O O O O O O O Hf Hf O Hf O O O O O O O O O O O Hf O Hf O O O Hf Hf O Hf O Hf O O O O Hf O O O O O Hf Hf Hf O Hf O Hf O O O O O Hf Hf O Hf Hf Hf O Hf O Hf O Sm O Sm O O O O O O La O Sm O La O O Sm O La La", "tags": "10011010111001110001011000111001110010000001100101111000100010110011111012112111111111122212211122222221211122212221212122211111222121122221112211111111111111111111", "positions_angstrom": [[5.968, 1.568, 12.168], [8.084, 5.656, 6.43], [2.458, 1.23, 7.626], [0.178, 1.358, 11.942], [3.886, 5.625, 9.556], [4.621, 7.228, 5.335], [2.563, 3.173, 9.648], [8.967, 0.831, 7.014], [4.195, 6.568, 11.851], [5.721, 7.967, 10.137], [3.437, 4.321, 10.408], [7.81, 8.662, 6.631], [7.625, 8.585, 8.264], [8.778, 7.051, 15.639], [2.589, 6.552, 11.773], [6.581, 9.154, 9.402], [8.011, 5.58, 8.058], [2.859, 3.557, 5.597], [8.404, 7.239, 6.103], [8.126, 6.797, 11.938], [5.014, 1.647, 7.072], [8.228, 6.751, 10.344], [1.434, 1.476, 12.9], [6.356, 9.006, 5.999], [0.539, 3.223, 7.794], [4.599, 8.04, 7.798], [6.014, 2.709, 11.063], [9.406, 4.477, 10.036], [6.599, 6.964, 12.454], [5.016, 5.669, 5.749], [3.93, 6.607, 8.224], [7.325, 9.913, 10.616], [1.24, 7.404, 9.035], [2.386, 4.897, 11.587], [9.648, 1.973, 6.065], [4.716, 5.544, 7.327], [0.632, 0.88, 10.438], [10.43, 6.488, 8.782], [6.643, 5.344, 5.665], [5.637, 10.237, 8.588], [2.336, 6.854, 7.982], [2.965, 3.714, 7.208], [6.07, 1.26, 8.219], [7.36, 3.57, 11.399], [5.301, 7.734, 11.702], [10.417, 3.417, 6.276], [4.815, 8.59, 6.269], [8.484, 9.709, 11.825], [9.85, 0.458, 8.308], [9.62, 9.319, 10.573], [7.278, 9.921, 13.06], [1.518, 8.053, 15.662], [1.832, 7.226, 10.525], [3.967, 4.629, 5.002], [7.546, 1.38, 7.572], [0.984, 8.976, 8.874], [6.236, 0.618, 13.465], [3.644, 0.997, 6.484], [3.87, 9.921, 6.054], [9.304, 4.615, 6.045], [4.693, 3.653, 11.171], [1.226, 3.705, 5.293], [9.035, 5.852, 9.261], [8.898, 4.015, 11.49], [8.76, 9.914, 6.226], [3.258, 1.998, 5.237], [10.515, 10.137, 9.535], [4.657, 8.994, 12.376], [6.039, 2.196, 9.532], [4.865, 8.467, 15.478], [8.898, 5.412, 12.472], [2.073, 2.758, 8.16], [2.794, 10.521, 16.125], [4.011, 9.876, 21.836], [7.359, 6.686, 19.501], [3.672, 4.994, 17.522], [2.258, 8.762, 22.122], [9.039, 0.942, 19.519], [2.543, 3.151, 19.969], [0.666, 5.403, 15.213], [9.369, 3.433, 20.025], [7.614, 10.165, 17.413], [5.481, 3.429, 20.024], [3.393, 5.24, 15.006], [4.011, 1.478, 19.415], [4.093, 7.903, 19.507], [5.943, 8.731, 20.037], [11.009, 0.849, 23.225], [9.258, 4.947, 23.651], [5.757, 4.946, 23.658], [2.269, 8.636, 20.062], [9.26, 2.141, 23.6], [2.261, 10.201, 23.649], [5.283, 6.217, 19.57], [7.074, 7.486, 17.75], [2.623, 6.079, 19.958], [11.008, 9.876, 21.836], [9.258, 10.198, 23.651], [5.758, 7.389, 23.601], [4.01, 6.096, 23.227], [11.006, 2.099, 21.64], [4.011, 0.846, 23.228], [2.256, 7.39, 23.594], [9.403, 6.348, 19.092], [2.255, 2.142, 23.597], [10.771, 1.937, 19.544], [0.822, 6.898, 19.536], [2.836, 2.639, 15.364], [7.509, 0.847, 23.227], [4.011, 4.627, 21.836], [9.257, 3.511, 22.125], [10.579, 2.481, 15.281], [7.505, 4.628, 21.837], [4.011, 2.1, 21.645], [5.759, 10.197, 23.654], [1.446, 1.65, 16.487], [7.503, 7.35, 21.645], [4.036, 10.006, 18.606], [7.506, 9.878, 21.835], [3.212, 7.678, 17.692], [11.008, 7.349, 21.641], [9.257, 8.762, 22.125], [7.507, 6.096, 23.229], [2.267, 6.268, 16.372], [8.083, 2.662, 17.473], [7.464, 2.902, 19.323], [8.752, 8.655, 19.879], [2.116, 9.465, 17.715], [2.262, 4.948, 23.651], [4.01, 7.35, 21.643], [5.762, 2.14, 23.603], [6.083, 1.108, 19.373], [9.26, 7.388, 23.595], [4.357, 3.825, 16.091], [7.483, 10.148, 19.448], [11.01, 4.625, 21.836], [5.759, 8.76, 22.126], [2.26, 3.511, 22.123], [11.01, 6.096, 23.224], [11.056, 8.407, 18.334], [3.918, 4.698, 19.465], [11.0, 2.88, 17.834], [5.758, 3.509, 22.128], [7.507, 2.102, 21.643], [9.156, 8.473, 17.335], [9.453, 0.416, 12.473], [10.478, 7.231, 14.206], [7.423, 4.807, 18.773], [1.967, 7.225, 13.073], [4.295, 2.304, 17.654], [9.982, 2.932, 12.023], [10.633, 10.526, 16.678], [1.875, 0.838, 18.721], [6.381, 6.76, 15.533], [8.906, 8.101, 12.529], [3.262, 9.207, 14.114], [4.787, 0.37, 14.169], [1.574, 3.677, 13.782], [6.108, 4.539, 15.696], [6.934, 1.326, 14.772], [8.783, 1.28, 15.95], [1.038, 5.74, 17.838], [5.297, 10.596, 16.467], [9.508, 4.716, 17.272]]}, "notes_on_the_results": {"known_limit": "Where our DFT code holds a lanthanide's 4f shell in the core, it uses pslibrary's PAW files with an added f projector. That projector was set by agreement with VASP, so a repeat in VASP isn't wholly independent. "}, "run_times": ["melt and quench of 2 cells with the learned potential PET-MAD, 64 runs (164 atoms): 2,513 to 6,662 s each on 4 vCPUs (AMD EPYC, Intel Xeon).", "r²SCAN relaxation in our DFT code, 128 runs (164 atoms): 166 to 1,082 s each on 16 vCPUs (AMD EPYC, Intel Xeon).", "HSE06 single point in our DFT code, 4 runs (164 atoms): 564 to 1,004 s each on 16 vCPUs (AMD EPYC, Intel Xeon)."]}